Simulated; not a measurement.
{"formula": "PbZrO3", "space_group": "P4mm", "property": "Bader charges", "method": {"name": "r²SCAN, with Bader's analysis of the density", "program": "our DFT code", "known_error": "In our tests on over 100 crystals, our DFT code's and VASP's mean charges of an element differed by 0.01 e in the median, and by about 0.3 e at most, in perchlorates, where our DFT code's match a calculation with all the electrons."}, "notes": ["A Bader charge is not an oxidation state: in a salt it's usually smaller, and in an alloy it also counts how the atoms share the space.", "Our own script averages the atoms' charges, and gives any maximum of the density on a bond between two like atoms of a non-metal or metalloid to those atoms.", "The values leave out spin–orbit coupling.", "The remaining notes are on the crystal's structure and ground state.", "The gap in r²SCAN is typically 20 to 30% too narrow, by our tests.", "With spin–orbit coupling a gap in r²SCAN is usually too narrow, so it needn't be nearer the real one than the gap without."], "caution": "The crystal's structure or ground state is in some doubt; see the notes after the results.", "values": {"mean_charges_e": {"Pb": 1.39, "Zr": 2.65, "O": -1.35}, "mean_basin_volumes_Å3": {"Pb": 21.6, "Zr": 10.1, "O": 13.8}}, "structure": {"cell": {"a": 4.134, "c": 4.281}, "sites": [["Pb", "1a", 0, 0, 0], ["Zr", "1b", 0.5, 0.5, 0.4279], ["O", "1b", 0.5, 0.5, 0.8878], ["O", "2c", 0.5, 0, 0.3483]], "relaxed_in": "r²SCAN", "starting_structure": "a calculated one from the Open Quantum Materials Database"}, "ground_state": {"method": "r²SCAN", "program": "our DFT code", "energy_above_hull_meV_per_atom": 48, "magnetic_order": "none"}, "notes_on_the_results": {"notes": ["The remaining notes are on the crystal's structure and ground state.", "Another structure of this formula, a measured one (COD 2003071) in space group Pbam, lies 14 meV per atom below the crystal."]}, "run_times": {"this_property": ["Our DFT code, r²SCAN single point with Bader charges (5 atoms, 500 k-points): 6 s on 4 vCPUs (AMD EPYC)."]}}